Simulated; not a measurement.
{"series": "Core levels of the products of the adsorption of CF2 on α-cristobalite SiO₂(101)", "what_changes": "how the surface is ended", "about": "These values are gathered from the members' own records, and the series may have further members that aren't given here. A pair of members is compared in the methods that have both. The methods disagree on it if two put it in opposite orders, each by more than any stated margin, and it's otherwise too close to tell if one is within that margin. Signs are counted likewise. A percentage is null where the mean size is within the margin. Agreement between methods doesn't show that they're right.", "quantities": [{"quantity": "C 1s binding energy from the clean face's vacuum level, in eV", "methods_and_checks": ["Plane-wave PAW DFT in VASP 6.6.1, as the difference of total energies with and without a core hole, corrected on a surface for the hole's periodic images. Each functional takes the same structure, which r²SCAN+rVV10 in our DFT code relaxed, mostly from a learned potential's proposal. Each element's binding energies are tied to one measured line, so the functionals' agreement on their size shows little, and it's their changes between members that test them. The runs have a frozen core, and on our test molecules r²SCAN's 2p shifts of Al, Si, P and S were on average 6 to 7% larger than all-electron PySCF's, by up to 0.6 eV, and some metals' were off by as large a share or more. A small shift whose initial- and final-state parts nearly cancel can be off by a larger one. A member with unlike atoms of an element gives the sort that its note names. Unless the quantity names an element, that atom can be of another element from one member to the next, as the one that binds comes first. Outside metals each face has its own zero, its vacuum level, so a change of binding energy between faces includes that of their potentials, and spectra wouldn't show it as it stands. Members can differ in their site and coverage, and their own records have the known errors."], "members": [{"member": "α-cristobalite SiO₂(101) with 4.9 Si–CH₃ per nm²", "note": "1s of C in CHF2, bonded to H and 2 F, and to C of the surface; its sort is unchecked against measurements", "r²SCAN": 294.59, "HSE06": 294.72, "PBEsol": 294.44}, {"member": "α-cristobalite SiO₂(101) with 4.9 F per nm²", "note": "1s of C in CF2, bonded to 2 F, and to F and Si of the surface; its sort is unchecked against measurements", "r²SCAN": 297.59, "HSE06": 297.84, "PBEsol": 297.43}, {"member": "α-cristobalite SiO₂(101) with 4.9 single silanols per nm²", "note": "1s of C in CF2, bonded to 2 F, and to O and Si of the surface; its sort is unchecked against measurements", "r²SCAN": 296.0, "HSE06": 296.23, "PBEsol": 295.9}, {"member": "α-cristobalite SiO₂(101) with 2.4 OSiMe₃ and 2.4 OH per nm²", "note": "1s of C in CHF2, bonded to H and 2 F, and to C of the surface; its sort is unchecked against measurements", "r²SCAN": 294.91, "HSE06": 295.06, "PBEsol": 294.75}], "agreement": {"margin": 0.1, "all methods": {"on_each_member's_sign": {"agree": 4, "disagree": 0}, "on_each_pair's_order": {"agree": 6, "disagree": 0}}, "HSE06 against r²SCAN": {"on_each_member's_sign": {"agree": 4, "disagree": 0}, "on_each_pair's_order": {"agree": 6, "disagree": 0}, "mean_difference": 0.19, "mean_absolute_difference_as_percent_of_the_mean_size": 0.1, "mean_absolute_difference_in_changes_between_members_as_percent_of_their_mean_size": 4.4}, "PBEsol against r²SCAN": {"on_each_member's_sign": {"agree": 4, "disagree": 0}, "on_each_pair's_order": {"agree": 6, "disagree": 0}, "mean_difference": -0.142, "mean_absolute_difference_as_percent_of_the_mean_size": 0.0, "mean_absolute_difference_in_changes_between_members_as_percent_of_their_mean_size": 1.9}}}, {"quantity": "shift from free CF2's C bonded to 2 F, in eV", "methods_and_checks": ["Plane-wave PAW DFT in VASP 6.6.1, as the difference of total energies with and without a core hole, corrected on a surface for the hole's periodic images. Each functional takes the same structure, which r²SCAN+rVV10 in our DFT code relaxed, mostly from a learned potential's proposal. Each element's binding energies are tied to one measured line, so the functionals' agreement on their size shows little, and it's their changes between members that test them. The runs have a frozen core, and on our test molecules r²SCAN's 2p shifts of Al, Si, P and S were on average 6 to 7% larger than all-electron PySCF's, by up to 0.6 eV, and some metals' were off by as large a share or more. A small shift whose initial- and final-state parts nearly cancel can be off by a larger one. A member with unlike atoms of an element gives the sort that its note names. Unless the quantity names an element, that atom can be of another element from one member to the next, as the one that binds comes first. Outside metals each face has its own zero, its vacuum level, so a change of binding energy between faces includes that of their potentials, and spectra wouldn't show it as it stands. Members can differ in their site and coverage, and their own records have the known errors."], "members": [{"member": "α-cristobalite SiO₂(101) with 4.9 Si–CH₃ per nm²", "note": "1s of C in CHF2, bonded to H and 2 F, and to C of the surface; counted from free CF2's C bonded to 2 F; its sort is unchecked against measurements", "r²SCAN": -3.61, "HSE06": -3.84, "PBEsol": -3.68}, {"member": "α-cristobalite SiO₂(101) with 4.9 F per nm²", "note": "1s of C in CF2, bonded to 2 F, and to F and Si of the surface; counted from free CF2's C bonded to 2 F; its sort is unchecked against measurements", "r²SCAN": -0.61, "HSE06": -0.73, "PBEsol": -0.68}, {"member": "α-cristobalite SiO₂(101) with 4.9 single silanols per nm²", "note": "1s of C in CF2, bonded to 2 F, and to O and Si of the surface; counted from free CF2's C bonded to 2 F; its sort is unchecked against measurements", "r²SCAN": -2.2, "HSE06": -2.34, "PBEsol": -2.21}, {"member": "α-cristobalite SiO₂(101) with 2.4 OSiMe₃ and 2.4 OH per nm²", "note": "1s of C in CHF2, bonded to H and 2 F, and to C of the surface; counted from free CF2's C bonded to 2 F; its sort is unchecked against measurements", "r²SCAN": -3.29, "HSE06": -3.51, "PBEsol": -3.37}], "agreement": {"margin": 0.1, "all methods": {"on_each_member's_sign": {"agree": 4, "disagree": 0}, "on_each_pair's_order": {"agree": 6, "disagree": 0}}, "HSE06 against r²SCAN": {"on_each_member's_sign": {"agree": 4, "disagree": 0}, "on_each_pair's_order": {"agree": 6, "disagree": 0}, "mean_difference": -0.177, "mean_absolute_difference_as_percent_of_the_mean_size": 7.3, "mean_absolute_difference_in_changes_between_members_as_percent_of_their_mean_size": 4.1}, "PBEsol against r²SCAN": {"on_each_member's_sign": {"agree": 4, "disagree": 0}, "on_each_pair's_order": {"agree": 6, "disagree": 0}, "mean_difference": -0.0575, "mean_absolute_difference_as_percent_of_the_mean_size": 2.4, "mean_absolute_difference_in_changes_between_members_as_percent_of_their_mean_size": 2.1}}}, {"quantity": "F 1s binding energy from the clean face's vacuum level, in eV", "methods_and_checks": ["Plane-wave PAW DFT in VASP 6.6.1, as the difference of total energies with and without a core hole, corrected on a surface for the hole's periodic images. Each functional takes the same structure, which r²SCAN+rVV10 in our DFT code relaxed, mostly from a learned potential's proposal. Each element's binding energies are tied to one measured line, so the functionals' agreement on their size shows little, and it's their changes between members that test them. The runs have a frozen core, and on our test molecules r²SCAN's 2p shifts of Al, Si, P and S were on average 6 to 7% larger than all-electron PySCF's, by up to 0.6 eV, and some metals' were off by as large a share or more. A small shift whose initial- and final-state parts nearly cancel can be off by a larger one. A member with unlike atoms of an element gives the sort that its note names. Unless the quantity names an element, that atom can be of another element from one member to the next, as the one that binds comes first. Outside metals each face has its own zero, its vacuum level, so a change of binding energy between faces includes that of their potentials, and spectra wouldn't show it as it stands. Members can differ in their site and coverage, and their own records have the known errors."], "members": [{"member": "α-cristobalite SiO₂(101) with 4.9 Si–CH₃ per nm²", "note": "1s of F in CHF2, bonded to C; its sort is unchecked against measurements", "r²SCAN": 691.84, "HSE06": 691.83, "PBEsol": 691.83}, {"member": "α-cristobalite SiO₂(101) with 4.9 F per nm²", "note": "1s of F in CF2, bonded to C; its sort is unchecked against measurements", "r²SCAN": 693.67, "HSE06": 693.7, "PBEsol": 693.64}, {"member": "α-cristobalite SiO₂(101) with 4.9 single silanols per nm²", "note": "1s of F in CF2, bonded to C; its sort is unchecked against measurements", "r²SCAN": 692.45, "HSE06": 692.46, "PBEsol": 692.44}, {"member": "α-cristobalite SiO₂(101) with 2.4 OSiMe₃ and 2.4 OH per nm²", "note": "1s of F in CHF2, bonded to C; its sort is unchecked against measurements", "r²SCAN": 692.16, "HSE06": 692.16, "PBEsol": 692.14}], "agreement": {"margin": 0.1, "all methods": {"on_each_member's_sign": {"agree": 4, "disagree": 0}, "on_each_pair's_order": {"agree": 6, "disagree": 0}}, "HSE06 against r²SCAN": {"on_each_member's_sign": {"agree": 4, "disagree": 0}, "on_each_pair's_order": {"agree": 6, "disagree": 0}, "mean_difference": 0.0075, "mean_absolute_difference_as_percent_of_the_mean_size": 0.0, "mean_absolute_difference_in_changes_between_members_as_percent_of_their_mean_size": 2.2}, "PBEsol against r²SCAN": {"on_each_member's_sign": {"agree": 4, "disagree": 0}, "on_each_pair's_order": {"agree": 6, "disagree": 0}, "mean_difference": -0.0175, "mean_absolute_difference_as_percent_of_the_mean_size": 0.0, "mean_absolute_difference_in_changes_between_members_as_percent_of_their_mean_size": 1.2}}}, {"quantity": "shift from free CF2's F bonded to C, in eV", "methods_and_checks": ["Plane-wave PAW DFT in VASP 6.6.1, as the difference of total energies with and without a core hole, corrected on a surface for the hole's periodic images. Each functional takes the same structure, which r²SCAN+rVV10 in our DFT code relaxed, mostly from a learned potential's proposal. Each element's binding energies are tied to one measured line, so the functionals' agreement on their size shows little, and it's their changes between members that test them. The runs have a frozen core, and on our test molecules r²SCAN's 2p shifts of Al, Si, P and S were on average 6 to 7% larger than all-electron PySCF's, by up to 0.6 eV, and some metals' were off by as large a share or more. A small shift whose initial- and final-state parts nearly cancel can be off by a larger one. A member with unlike atoms of an element gives the sort that its note names. Unless the quantity names an element, that atom can be of another element from one member to the next, as the one that binds comes first. Outside metals each face has its own zero, its vacuum level, so a change of binding energy between faces includes that of their potentials, and spectra wouldn't show it as it stands. Members can differ in their site and coverage, and their own records have the known errors."], "members": [{"member": "α-cristobalite SiO₂(101) with 4.9 Si–CH₃ per nm²", "note": "1s of F in CHF2, bonded to C; counted from free CF2's F bonded to C; its sort is unchecked against measurements", "r²SCAN": -3.65, "HSE06": -3.63, "PBEsol": -3.7}, {"member": "α-cristobalite SiO₂(101) with 4.9 F per nm²", "note": "1s of F in CF2, bonded to C; counted from free CF2's F bonded to C; its sort is unchecked against measurements", "r²SCAN": -1.82, "HSE06": -1.77, "PBEsol": -1.89}, {"member": "α-cristobalite SiO₂(101) with 4.9 single silanols per nm²", "note": "1s of F in CF2, bonded to C; counted from free CF2's F bonded to C; its sort is unchecked against measurements", "r²SCAN": -3.04, "HSE06": -3.0, "PBEsol": -3.09}, {"member": "α-cristobalite SiO₂(101) with 2.4 OSiMe₃ and 2.4 OH per nm²", "note": "1s of F in CHF2, bonded to C; counted from free CF2's F bonded to C; its sort is unchecked against measurements", "r²SCAN": -3.33, "HSE06": -3.31, "PBEsol": -3.39}], "agreement": {"margin": 0.1, "all methods": {"on_each_member's_sign": {"agree": 4, "disagree": 0}, "on_each_pair's_order": {"agree": 6, "disagree": 0}}, "HSE06 against r²SCAN": {"on_each_member's_sign": {"agree": 4, "disagree": 0}, "on_each_pair's_order": {"agree": 6, "disagree": 0}, "mean_difference": 0.0325, "mean_absolute_difference_as_percent_of_the_mean_size": 1.1, "mean_absolute_difference_in_changes_between_members_as_percent_of_their_mean_size": 1.9}, "PBEsol against r²SCAN": {"on_each_member's_sign": {"agree": 4, "disagree": 0}, "on_each_pair's_order": {"agree": 6, "disagree": 0}, "mean_difference": -0.0575, "mean_absolute_difference_as_percent_of_the_mean_size": 1.9, "mean_absolute_difference_in_changes_between_members_as_percent_of_their_mean_size": 1.2}}}, {"quantity": "shift from the substrate's own line, of a surface atom that the species has changed, in eV", "methods_and_checks": ["Plane-wave PAW DFT in VASP 6.6.1, as the difference of total energies with and without a core hole, corrected on a surface for the hole's periodic images. Each functional takes the same structure, which r²SCAN+rVV10 in our DFT code relaxed, mostly from a learned potential's proposal. Each element's binding energies are tied to one measured line, so the functionals' agreement on their size shows little, and it's their changes between members that test them. The runs have a frozen core, and on our test molecules r²SCAN's 2p shifts of Al, Si, P and S were on average 6 to 7% larger than all-electron PySCF's, by up to 0.6 eV, and some metals' were off by as large a share or more. A small shift whose initial- and final-state parts nearly cancel can be off by a larger one. A member with unlike atoms of an element gives the sort that its note names. Unless the quantity names an element, that atom can be of another element from one member to the next, as the one that binds comes first. Outside metals each face has its own zero, its vacuum level, so a change of binding energy between faces includes that of their potentials, and spectra wouldn't show it as it stands. Members can differ in their site and coverage, and their own records have the known errors."], "members": [{"member": "α-cristobalite SiO₂(101) with 4.9 F per nm²", "note": "2p3/2 of surface Si bonded to 3 O, and to C of the species; its sort is unchecked against measurements", "r²SCAN": -0.39, "HSE06": -0.35, "PBEsol": -0.36}, {"member": "α-cristobalite SiO₂(101) with 4.9 single silanols per nm²", "note": "2p3/2 of surface Si bonded to 3 O, and to C of the species; its sort is unchecked against measurements", "r²SCAN": -0.33, "HSE06": -0.29, "PBEsol": -0.3}], "agreement": {"margin": 0.1, "all methods": {"on_each_member's_sign": {"agree": 2, "disagree": 0}, "on_each_pair's_order": {"agree": 0, "disagree": 0, "too_close_to_tell": 1}}, "HSE06 against r²SCAN": {"on_each_member's_sign": {"agree": 2, "disagree": 0}, "on_each_pair's_order": {"agree": 0, "disagree": 0, "too_close_to_tell": 1}, "mean_difference": 0.04, "mean_absolute_difference_as_percent_of_the_mean_size": 11.1, "mean_absolute_difference_in_changes_between_members_as_percent_of_their_mean_size": null}, "PBEsol against r²SCAN": {"on_each_member's_sign": {"agree": 2, "disagree": 0}, "on_each_pair's_order": {"agree": 0, "disagree": 0, "too_close_to_tell": 1}, "mean_difference": 0.03, "mean_absolute_difference_as_percent_of_the_mean_size": 8.3, "mean_absolute_difference_in_changes_between_members_as_percent_of_their_mean_size": null}}}]}